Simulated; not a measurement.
{"formula": "Bi3In5S12", "space_group": "C2/m", "property": "Seebeck coefficient against doping and temperature", "of": {"carriers": "holes"}, "method": {"name": "Boltzmann equation at a constant relaxation time, on r²SCAN's bands with spin–orbit coupling", "program": "The DFT code and BoltzTraP2 26.3.1", "known_error": "In our only tests with gaps over 1 eV in r²SCAN, on three oxides and TiCoSb, whose gaps reach 2.2 eV, it fell short of all 14 measured coefficients, typically by a third. Our checks add no k-points between the lines that a note describes, so a value can occasionally be off by several times what they show, above all where many bands cross near an edge, as in a supercell."}, "notes": ["Each mass is that of one parabolic band with as many holes and the same conductivity or Seebeck coefficient.", "The values without an axis are for grains of all orientations side by side. In so low a symmetry the axes are the conductivity's principal ones, which are found anew at each doping and temperature.", "While one sign of carrier conducts, the coefficient depends on how the relaxation time changes with energy, and not on its length. The second set of values has scattering in proportion to the density of states, which in doped crystals missed measurements by more, nearly always falling short, and sometimes had the wrong sign.", "The highest power factor is sought among the dopings of 10¹⁷ to 10²¹ per cm³ that give the coefficient the carriers' own sign, and leave the Fermi level within 0.5 eV of the gap.", "Doping only moves the Fermi level in the static crystal's bands, which is crude at 10²¹ per cm³. Phonon drag and polarons are left out, and whether the crystal can be so doped or so heated isn't calculated.", "The remaining notes are on the crystal's structure and ground state.", "With spin–orbit coupling a gap in r²SCAN is usually too narrow, so it needn't be nearer the real one than the gap without."], "caution": "The crystal's structure or ground state is in some doubt; see the notes after the results.", "structure": {"cell": {"a": 33.423, "b": 3.892, "c": 14.464, "beta": 90.36}, "sites": [["Bi", "4i", 0.1344, 0, 0.4855], ["Bi", "4i", 0.3228, 0, 0.7699], ["Bi", "4i", 0.447, 0, 0.2902], ["In", "2a", 0, 0, 0], ["In", "2c", 0, 0, 0.5], ["In", "4i", 0.0698, 0, 0.22], ["In", "4i", 0.2179, 0, 0.9161], ["In", "4i", 0.3264, 0, 0.2799], ["In", "4i", 0.4022, 0, 0.0059], ["S", "4i", 0.0057, 0, 0.3187], ["S", "4i", 0.0621, 0, 0.9013], ["S", "4i", 0.1144, 0, 0.6816], ["S", "4i", 0.1251, 0, 0.1028], ["S", "4i", 0.193, 0, 0.3482], ["S", "4i", 0.2217, 0, 0.7372], ["S", "4i", 0.2277, 0, 0.0902], ["S", "4i", 0.3185, 0, 0.4591], ["S", "4i", 0.3376, 0, 0.1016], ["S", "4i", 0.397, 0, 0.6897], ["S", "4i", 0.4472, 0, 0.4729], ["S", "4i", 0.4661, 0, 0.8947]], "relaxed_in": "r²SCAN", "starting_structure": "a calculated one from the Materials Project"}, "values": {"net_doping_per_cm3": [1e+18, 1e+19, 1e+20, 1e+21], "seebeck_coefficient_microvolt_per_K": {"300 K": [612, 414, 223, 57], "600 K": [690, 492, 295, 109], "900 K": [733, 541, 343, 155]}, "seebeck_coefficient_with_scattering_by_density_of_states_microvolt_per_K": {"300 K": [541, 344, 159, 34], "600 K": [643, 445, 250, 75], "900 K": [679, 496, 299, 111]}, "seebeck_coefficient_by_axis_microvolt_per_K": {"best conducting": {"300 K": [621, 424, 232, 65], "600 K": [697, 499, 302, 113], "900 K": [733, 544, 346, 156]}, "second": {"300 K": [606, 408, 216, 37], "600 K": [673, 474, 276, 82], "900 K": [712, 516, 318, 125]}, "third": {"300 K": [581, 384, 198, 83], "600 K": [715, 518, 325, null], "900 K": [null, null, null, null]}}, "conductivity_over_relaxation_time_1e18_per_ohm_m_s": {"300 K": [0.0098, 0.097, 0.89, 5.2], "600 K": [0.0059, 0.058, 0.56, 4.1], "900 K": [0.0043, 0.042, 0.41, 3.4]}, "conductivity_over_relaxation_time_by_axis_1e18_per_ohm_m_s": {"best conducting": {"300 K": [0.016, 0.16, 1.5, 9.3], "600 K": [0.01, 0.1, 0.98, 7.6], "900 K": [0.0076, 0.075, 0.74, 6.1]}, "second": {"300 K": [0.011, 0.11, 0.98, 5.1], "600 K": [0.006, 0.059, 0.57, 3.7], "900 K": [0.0039, 0.039, 0.38, 2.8]}, "third": {"300 K": [0.0026, 0.025, 0.21, 1.1], "600 K": [0.0015, 0.014, 0.14, null], "900 K": [null, null, null, null]}}, "undoped_seebeck_coefficient_microvolt_per_K": {"900 K": -543}, "undoped_seebeck_coefficient_with_scattering_by_density_of_states_microvolt_per_K": {"900 K": -732}, "undoped_seebeck_coefficient_by_axis_microvolt_per_K": {"best conducting": {"900 K": -653}, "second": {"900 K": -61}, "third": {"900 K": null}}, "undoped_conductivity_over_relaxation_time_1e18_per_ohm_m_s": {"900 K": 0.00058}, "undoped_conductivity_over_relaxation_time_by_axis_1e18_per_ohm_m_s": {"best conducting": {"900 K": 0.0014}, "second": {"900 K": 0.00025}, "third": {"900 K": 0.00011}}, "undoped_carriers_of_each_sign_per_cm3": {"900 K": 3e+16}, "fermi_level_below_the_valence_band_top_eV": {"300 K": [-0.13, -0.07, 0.0, 0.09], "600 K": [-0.32, -0.2, -0.08, 0.07], "900 K": [-0.53, -0.35, -0.17, 0.04]}, "conductivity_mass_in_electron_masses": {"300 K": [2.9, 2.9, 3.2, 5.4], "600 K": [4.8, 4.8, 5.0, 6.8], "900 K": [6.6, 6.6, 6.8, 8.3]}, "seebeck_mass_in_electron_masses": {"300 K": [2.5, 2.5, 2.5, 1.9], "600 K": [2.3, 2.3, 2.3, 2.0], "900 K": [2.2, 2.2, 2.2, 2.1]}, "highest_power_factor_over_relaxation_time_1e10_W_per_m_K2_s": {"300 K": 4.7, "600 K": 6.5, "900 K": 8.4}, "doping_at_that_power_factor_per_cm3": {"300 K": 2e+20, "600 K": 4e+20, "900 K": 7e+20}, "seebeck_coefficient_at_that_power_factor_microvolt_per_K": {"300 K": 179, "600 K": 187, "900 K": 184}, "gap_of_these_bands_eV": 1.52}, "ground_state": {"method": "r²SCAN", "program": "dft", "energy_above_hull_meV_per_atom": 10, "magnetic_order": "none"}, "notes_on_the_results": {"notes": ["The bands have a gap of 1.52 eV, against a gap of 1.65 eV without spin–orbit coupling.", "The sums count the calculated bands' states within 1.2 eV of the band edges, with BoltzTraP2's limit on the Fermi function's argument (fd._FD_XMAX) set to 60. For the second set, our script finds the mean squared velocity at each energy in bins of 0.005 meV, on up to eight randomly shifted k-meshes.", "BoltzTraP2 interpolated the bands from 847 k-points that symmetry leaves distinct, and misses further points near the edges by about 1 meV. The crystal's lattice planes lie up to 16.7 Å apart, so each k-point near a band edge was put on a line of 16 across the zone, at right angles to those planes. As a check, the sums were repeated with lines of half as many, and with a Fourier series that is smoother from one line to the next, each time with other random shifts. That changes the given tables of Seebeck coefficients and conductivities by 5% or less, with a coefficient's size taken as at least 86 μV/K and at most 500. Any that it changes by over 5%, or doesn't give, is null, as is an axis's coefficient wherever its conductivity is. So is any mass or power factor that rests on one, or itself changes by over 10%, or whose best doping isn't settled.", "At 900 K and light doping, the undoped crystal's own electrons and holes shrink the second set's values. Those values then hang on the gap.", "The undoped values hang on the gap, and the coefficient above all on the assumption that electrons and holes have the same relaxation time. At 900 K they hold only for a perfect crystal, since a real one's defects can outnumber so few carriers. At 300 and 600 K so few carriers cross the gap that they aren't given.", "The remaining notes are on the crystal's structure and ground state.", "The ground state's band edges weren't searched for again with spin–orbit coupling, so its gap with that may be too wide.", "Spin–orbit coupling narrows the gap in r²SCAN little, if at all. In our tests on such compounds of Pb, Bi or Po, that gap was typically 20 to 30% narrower than HSE06's, which may itself be too wide."]}, "run_times": {"this_property": ["r²SCAN+SOC single point with band energies, 3 runs (40 atoms, 20 k-points): from 67 s (bands at 16 k-points) to 3.3 min (bands at 81 k-points) on 16 vCPUs (AMD EPYC), summing to 7.5 min.", "r²SCAN+SOC single point with band energies, 7 runs (40 atoms, 20 k-points): from 5.2 min to 12 min (both of those: bands at 101 k-points) on 16 vCPUs (Intel Xeon), summing to 67 min.", "BoltzTraP2, band interpolation and Boltzmann transport, 3 runs (40 atoms, 36 bands): from 37 s (435 irreducible k-points) to 69 s (847 irreducible k-points) on 4 vCPUs (AMD EPYC), summing to 2.9 min.", "Together these used 20 vCPU-hours."]}}